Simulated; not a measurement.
{"formula": "Ca3Si2O7", "space_group": "Ima2", "property": "dielectric response", "method": {"name": "r²SCAN perturbation theory, at 0 K", "program": "dft", "known_error": "In our tests against measurements, in r²SCAN, electronic permittivities of main-group and closed-shell compounds were typically 4% too high (65 crystals), and static ones under 20 were 4% off (85, mostly measured at room temperature)."}, "notes": ["The indices and the reflectance, at normal incidence, hold well below the gap and above the vibrations, and the polarisability is by Clausius and Mossotti's relation. A single permittivity is a mean over directions, and the single index and the reflectance follow from the mean electronic permittivity. The principal indices are listed lowest first, and the birefringence is their spread.", "Tensors have x along a and y in the plane of a and b, and a Born tensor is that of the atom at its site's listed position, with a row for each direction of the field. An element's sites are numbered in the structure's order.", "The listed frequencies are harmonic, at Γ and transverse, with each degenerate set given once. Stability away from Γ wasn't calculated.", "The static permittivity is for a cell that keeps its shape, so it leaves out any part from a piezoelectric strain.", "The remaining notes are on the crystal's structure and ground state.", "The gap in r²SCAN is typically 20 to 30% too narrow, by our tests."], "structure": {"cell": {"a": 21.97, "b": 5.084, "c": 11.436}, "sites": [["Ca", "4a", 0, 0, 0], ["Ca", "4b", 0.25, 0.0011, 0.2984], ["Ca", "8c", 0.1043, 0.5031, 0.23], ["Ca", "8c", 0.1682, 0.5032, 0.5231], ["Si", "4a", 0, 0, 0.2527], ["Si", "4b", 0.25, 0.5728, 0.1092], ["Si", "8c", 0.1004, 0.0588, 0.4204], ["O", "4b", 0.25, 0.2473, 0.6095], ["O", "4b", 0.25, 0.7078, 0.9779], ["O", "8c", 0.041, 0.1878, 0.3429], ["O", "8c", 0.0419, 0.6788, 0.6716], ["O", "8c", 0.0917, 0.1931, 0.5476], ["O", "8c", 0.0962, 0.7426, 0.4156], ["O", "8c", 0.1589, 0.1983, 0.3584], ["O", "8c", 0.1912, 0.7032, 0.176]], "relaxed_in": "r²SCAN", "starting_structure": "a measured one from the Crystallography Open Database"}, "values": {"static_permittivity": 8.43, "electronic_permittivity": 2.81, "ionic_permittivity": 5.62, "refractive_index": 1.68, "principal_refractive_indices": [1.674, 1.675, 1.678], "birefringence": 0.004, "reflectance_below_the_gap": 0.064, "electronic_polarisability_Å3_per_formula_unit": 14.3, "static_permittivity_tensor": [[9.6, 0, 0], [0, 7.67, 0], [0, 0, 8.01]], "electronic_permittivity_tensor": [[2.82, 0, 0], [0, 2.81, 0], [0, 0, 2.8]], "born_charges_e": [{"site": "Ca1", "mean": 2.4, "tensor": [[2.45, 0.08, 0], [0.04, 2.23, 0], [0, 0, 2.51]]}, {"site": "Ca2", "mean": 2.37, "tensor": [[2.41, 0, 0], [0, 2.05, -0.01], [0, 0.07, 2.63]]}, {"site": "Ca3", "mean": 2.38, "tensor": [[2.28, -0.04, -0.02], [-0.05, 2.38, -0.07], [-0.08, -0.04, 2.47]]}, {"site": "Ca4", "mean": 2.34, "tensor": [[2.41, 0.22, 0.3], [0.14, 2.53, 0.05], [0.3, 0.14, 2.07]]}, {"site": "Si1", "mean": 3.04, "tensor": [[3.21, 0.1, 0], [-0.05, 2.68, 0], [0, 0, 3.22]]}, {"site": "Si2", "mean": 2.85, "tensor": [[2.81, 0, 0], [0, 3.1, 0], [0, 0.01, 2.63]]}, {"site": "Si3", "mean": 2.9, "tensor": [[2.82, 0.08, 0.16], [0.2, 3.03, 0.1], [0.1, 0.01, 2.84]]}, {"site": "O1", "mean": -1.86, "tensor": [[-1.6, 0, 0], [0, -2.52, 0.01], [0, 0, -1.48]]}, {"site": "O2", "mean": -1.9, "tensor": [[-1.71, 0, 0], [0, -1.73, 0.02], [0, 0.1, -2.25]]}, {"site": "O3", "mean": -1.86, "tensor": [[-2.1, -0.09, -0.67], [-0.12, -1.62, -0.21], [-0.57, -0.14, -1.87]]}, {"site": "O4", "mean": -1.8, "tensor": [[-1.81, -0.52, 0.02], [-0.51, -1.72, 0.02], [0.06, 0.05, -1.87]]}, {"site": "O5", "mean": -1.84, "tensor": [[-1.58, 0, 0.02], [0, -1.73, -0.09], [0.08, -0.19, -2.2]]}, {"site": "O6", "mean": -1.83, "tensor": [[-1.54, 0.06, -0.12], [0.01, -2.36, 0.02], [-0.08, 0.03, -1.58]]}, {"site": "O7", "mean": -1.84, "tensor": [[-2.07, -0.11, 0.26], [-0.06, -1.72, 0.08], [0.25, 0.1, -1.74]]}, {"site": "O8", "mean": -1.88, "tensor": [[-2.21, 0.07, 0.26], [0.04, -1.7, -0.05], [0.3, -0.1, -1.74]]}], "infrared_active_frequencies_cm-1": [86, 92, 111, 115, 117, 126, 127, 128, 142, 144, 150, 153, 154, 161, 170, 176, 180, 181, 185, 190, 193, 198, 201, 205, 205, 209, 218, 223, 230, 233, 241, 244, 246, 252, 253, 253, 257, 269, 272, 273, 278, 278, 283, 284, 298, 299, 301, 306, 318, 318, 332, 337, 341, 345, 350, 352, 361, 362, 389, 391, 396, 398, 399, 413, 421, 430, 430, 435, 470, 478, 480, 507, 507, 510, 525, 528, 534, 543, 560, 562, 563, 569, 576, 666, 706, 708, 821, 821, 826, 830, 851, 864, 880, 888, 896, 898, 914, 921, 928, 931, 944, 955, 973, 973, 979, 995, 1041, 1046], "permittivity_that_each_adds": [0.27, 0.05, 0.05, 0.07, 0.09, 0.38, 0.0, 0.03, 0.03, 0.09, 0.01, 0.01, 0.05, 0.02, 0.15, 0.16, 0.04, 0.1, 0.23, 0.0, 0.26, 0.07, 0.01, 0.02, 0.01, 0.05, 0.05, 0.01, 0.21, 0.01, 0.02, 0.04, 0.0, 0.0, 0.03, 0.15, 0.23, 0.07, 0.28, 0.01, 0.01, 0.16, 0.03, 0.0, 0.01, 0.12, 0.08, 0.03, 0.2, 0.04, 0.16, 0.06, 0.0, 0.05, 0.0, 0.14, 0.0, 0.0, 0.11, 0.04, 0.01, 0.01, 0.0, 0.0, 0.03, 0.0, 0.04, 0.01, 0.14, 0.0, 0.0, 0.01, 0.09, 0.03, 0.0, 0.0, 0.0, 0.01, 0.0, 0.0, 0.02, 0.01, 0.04, 0.0, 0.01, 0.03, 0.01, 0.0, 0.1, 0.0, 0.04, 0.01, 0.01, 0.04, 0.01, 0.04, 0.01, 0.02, 0.0, 0.06, 0.04, 0.02, 0.01, 0.0, 0.04, 0.01, 0.02, 0.01], "other_optical_frequencies_cm-1": [95, 110, 129, 147, 162, 180, 199, 219, 241, 244, 254, 256, 264, 282, 298, 321, 330, 356, 374, 412, 423, 476, 495, 520, 546, 586, 676, 849, 884, 904, 947, 993, 1015], "highest_polar_longitudinal_frequency_cm-1": 1075}, "measured": ["Measured: refractive index 1.65 (kilchoanite, at 589 nm, greatest principal value).", "Measured: refractive index 1.648 (kilchoanite, at 589 nm, middle principal value).", "Measured on Ca3Si2O7 (rankinite, P21/c): size of the birefringence 0.009 (single crystal, at 589 nm)."], "ground_state": {"method": "r²SCAN", "program": "dft", "energy_above_hull_meV_per_atom": 1, "magnetic_order": "none"}, "notes_on_the_results": {"notes": ["Of the 5.62 that the ions add to the mean permittivity, 0.38 comes from the vibration at 126 cm⁻¹ (kinetic energy 41% O, 38% Ca and 20% Si). The lowest vibration that adds 0.1 or more is at 86 cm⁻¹ (54% Ca, 36% O and 10% Si), and adds 0.27. The polar vibrations' mean frequency, weighted by what each adds and taken over inverse squares, is 188 cm⁻¹.", "The lowest optical vibration's kinetic energy is 54% Ca, 36% O and 10% Si, and the highest one's 56% O and 44% Si."]}, "run_times": {"this_property": ["r²SCAN DFPT Γ-point phonons, permittivity and Born charges with their ground state (48 atoms, 24 k-points, further k-points of its own for the field's response): 4.6 min on 16 vCPUs (AMD EPYC)."]}}